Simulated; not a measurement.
{"formula": "CrNi2Rh5", "space_group": "I4/mmm", "property": "plasma frequency and Fermi velocity", "method": {"name": "r²SCAN", "program": "The DFT code and BoltzTraP2 26.3.1", "known_error": "In our tests on 28 metals, its plasma frequencies missed the measured ones by 13% in the median and were mostly too high, most of all in the magnets Fe and FeSn, at 1.7 and 2.6 times the measured."}, "notes": ["BoltzTraP2 interpolated the bands from 1183 irreducible k-points. The sums over the Fermi surface are at 300 K, without spin–orbit coupling. The plasma frequency is Drude's, unscreened. All electrons are taken to have one mean free path λ, which isn't calculated. Correlations that make electrons heavier are left out.", "These are the figures of the magnetic order that is given, and can change much with that order.", "The remaining notes are on the crystal's structure and ground state.", "r²SCAN puts the magnetic metals Cr, Fe and Co too low in energy beside many of their compounds, so one that has been made can seem unstable, most of all where that element is among its competing phases.", "r²SCAN can give a metal moments that are too large, or that the real one lacks, and can choose the wrong order."], "structure": {"cell": {"a": 3.76, "c": 14.654}, "sites": [["Cr", "2a", 0, 0, 0], ["Ni", "4e", 0, 0, 0.2504], ["Rh", "2b", 0, 0, 0.5], ["Rh", "8g", 0, 0.5, 0.1284]], "relaxed_in": "r²SCAN", "starting_structure": "a calculated one from the Alexandria database"}, "values": {"plasma_frequency_eV": 5.8, "rms_fermi_velocity_1e5_m_per_s": 4.13, "resistivity_times_mean_free_path_1e-16_ohm_m2": 6.48, "lowest_plasma_frequency_eV": 5.38, "highest_plasma_frequency_eV": 6.0, "resistivity_times_mean_free_path_along_best_axis_1e-16_ohm_m2": 6.04, "resistivity_times_mean_free_path_along_worst_axis_1e-16_ohm_m2": 7.59, "spin_polarisation_of_current_percent": -39}, "ground_state": {"method": "r²SCAN", "program": "dft", "energy_above_hull_meV_per_atom": 25, "magnetic_order": "ferrimagnetic"}, "notes_on_the_results": {"notes": ["The plasma frequency is 6.00 eV in the ab plane and 5.38 along c, with a root mean square of 5.80.", "The resistivity times λ is 6.04 × 10⁻¹⁶ Ω m² in the ab plane and 7.59 along c, with a harmonic mean of 6.48.", "The mean plasma frequency is 3.20 eV for the majority spin and 4.84 eV for the minority spin, which add in squares. In these sums the two spins have 0.27 and 0.71 states per eV and atom, with root-mean-square velocities of 4.37 and 4.04 × 10⁵ m/s. With one relaxation time, the current's spin polarisation is 39%, in favour of the minority spin."]}, "run_times": {"this_property": ["r²SCAN single point with band energies, 10 runs (8 atoms, 1,125 k-points, spin-polarised): from 12 s (bands at 87 k-points) to 29 s (bands at 320 k-points) on 16 vCPUs (AMD EPYC), summing to 3.3 min.", "BoltzTraP2, band interpolation and Boltzmann transport, 4 runs (8 atoms, 23 bands): from 8 s (87 irreducible k-points) to 21 s (1,183 irreducible k-points) on 4 vCPUs (AMD EPYC), summing to 48 s.", "Together these used 57 vCPU-minutes."]}}